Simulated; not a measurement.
{"formula": "Mg2Ga5", "space_group": "C2/m", "property": "orbital make-up of the electronic states", "method": {"name": "r²SCAN, with Löwdin's projections of the states", "program": "our DFT code", "known_error": "In our tests on 61 crystals, our DFT code and VASP agreed within 0.05 eV on a centre and 1 point on a share nine times in ten, but another choice of orbitals often changes a share by 10 to 60% of itself, and typically moves a centre by 0.1 eV, or by 0.3 for an early metal's d and 0.7 for a metal's p."}, "notes": ["Our DFT code projects the states on free atoms' orbitals, made orthogonal by Löwdin's method, and our own script averages over energy, so counts and shares are approximate.", "A shell's centre is the mean energy of the middle 80% of its filled states, over all its element's atoms, and its marks are the means around their 10% and 90% points. Its count includes its share of the bonds, so a formally empty shell has one too.", "Energies are from the Fermi level, and states are counted down to −17 eV. A shell may have gaps between its marks, so its centre is a mean and needn't be a level. Weight in a distant band can pull a mark far out, and the centre too.", "Densities of states are of both spins, and are converged to about 5%, except beside narrow peaks and in dips. Those at the Fermi level are averaged over about 0.1 eV, so beside a steep edge they take in its tail.", "The rest of the states lies in shells that aren't named, such as most elements' outer s, or in no orbital, as between the atoms. Most metals' empty p shells aren't projected on, so their neighbours' counts and shares take in part of that weight."], "caution": "The crystal's structure or ground state is in some doubt; see the notes after the results.", "values": {"filled_shells": {"Ga 4s": {"electrons_per_atom": 1.3, "centre_eV": -5.63, "lower_mark_eV": -9.7, "upper_mark_eV": -1.2}, "Ga 4p": {"electrons_per_atom": 2.2, "centre_eV": -3.83, "lower_mark_eV": -8.5, "upper_mark_eV": -0.7}}, "states_at_the_fermi_level_per_eV_per_atom": 0.32, "mean_states_per_eV_per_atom_in_ranges_from_the_fermi_level": {"−1.5 to 0 eV": 0.34, "−0.3 to 0 eV": 0.34, "0 to 0.3 eV": 0.32, "0 to 1.5 eV": 0.36}, "shares_at_the_fermi_level_percent": {"Ga 4p": 62, "Ga 4s": 26, "the rest": 12}, "states_at_the_fermi_level_per_eV_per_atom_of_its_element": {"Ga 4s": 0.12, "Ga 4p": 0.28}}, "structure": {"cell": {"a": 9.497, "b": 4.051, "c": 6.614, "beta": 96.43}, "sites": [["Mg", "4i", 0.4253, 0, 0.2777], ["Ga", "2a", 0, 0, 0], ["Ga", "4i", 0.1437, 0, 0.4242], ["Ga", "4i", 0.2882, 0, 0.8504]], "relaxed_in": "r²SCAN", "starting_structure": "a calculated one from the Alexandria database"}, "ground_state": {"method": "r²SCAN", "program": "our DFT code", "energy_above_hull_meV_per_atom": 103, "magnetic_order": "none"}, "notes_on_the_results": {"notes": ["Within 1.5 eV of the Fermi level the density of states, per eV and atom and averaged over about 0.1 eV, is highest (0.40) at the upper end of that range. Within 1.5 eV of the Fermi level it is lowest (0.32) at +0.20 eV.", "The remaining notes are on the crystal's structure and ground state.", "Started from a learned potential's guess instead, DFT relaxes the crystal into another form, with space group C2/m and 18.40 Å³ per atom, which is 22 meV per atom lower.", "The crystal lies 103 meV per atom above another structure of this formula, one from the Materials Project in space group I4/mmm."]}, "run_times": {"this_property": ["Our DFT code, r²SCAN single point with density of states (7 atoms, 600 k-points, 3,240-point k-mesh for the density of states): 23 s on 16 vCPUs (AMD EPYC)."]}}